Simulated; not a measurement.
{"formula": "BaBiO3", "space_group": "C2/m", "property": "point defect", "of": {"defect": "O vacancy", "site": ["O", "8j", 0.0396, 0.2577, 0.3011]}, "method": {"name": "DD-RSH-CAM supercell at one k-point, with the atoms held where r²SCAN left them after a search in PBEsol, and corrected for its size", "program": "VASP 6.6.1, with our DFT code for the band gap and the permittivities, and pydefect 0.10.1 for the correction", "known_error": "Seven anion vacancies' levels were 0.2 eV from measured ones on average."}, "notes": ["VASP then ran DD-RSH-CAM on four of the defect's structures and on the perfect cell, with the atoms held. Those are the states that were stable in r²SCAN or might become so, and the hybrid hasn't tested any other charge. The valence-band top is the perfect cell's highest level, moved by r²SCAN's step from its k-point to the true top, and the gap of 0.9 eV is DD-RSH-CAM's by our DFT code. These values leave out spin–orbit coupling, which narrows the ground state's gap by 0.07 eV. DD-RSH-CAM's share of exact exchange falls from 100% at short range to 12% at long range, which is the inverse of the crystal's electronic permittivity, and is half way between at 0.4 Å.", "In our tests on nine oxides of Zn, Cd or main-group metals, DD-RSH-CAM's gap was always wider than the measured one, by 0.7 eV on average. So this gap may be too wide, and levels may lie nearer one edge or both than is given."], "caution": "Some of these results are doubtful; see the notes after them.", "structure": {"cell": {"a": 10.641, "b": 6.15, "c": 6.207, "beta": 125.33}, "sites": [["Ba", "4i", 0.2489, 0, 0.7425], ["Bi", "2a", 0, 0, 0], ["Bi", "2d", 0, 0.5, 0.5], ["O", "4i", 0.2606, 0, 0.1886], ["O", "8j", 0.0396, 0.2577, 0.3011]], "relaxed_in": "r²SCAN", "starting_structure": "a measured one from the Crystallography Open Database"}, "values": {"host_band_gap_eV": 0.86, "stable_charges": null, "transition_levels": [{"charges": "+2/0", "above_valence_band_eV": null, "below_conduction_band_eV": null}]}, "ground_state": {"method": "r²SCAN", "program": "our DFT code", "energy_above_hull_meV_per_atom": 0, "magnetic_order": "none"}, "notes_on_the_results": {"notes": ["Charges from +2 to −2 were calculated, in a supercell of 60 atoms whose images lie 10.6 Å apart. There, at one mean-value k-point, away from Γ, VASP relaxed 16 defect structures with PBEsol, and then, with r²SCAN, the best at each charge that the defect held. A relaxation stops, often at its first step in the second functional, once it is predicted to gain under 4 meV more in the first or 8 meV in the second, and that gain is counted. One that runs out of steps may have up to 50 meV left. The size correction (after Kumagai and Oba) uses a static permittivity of 30 to 40 by axis. Of two sites it is on the one that is lowest at a charge of 0, by 0.02 eV in PBEsol. Its other charges were started only there, and on another site its levels may differ.", "A carrier that is widely spread in r²SCAN isn't shown to be localised in the hybrid. In so small a cell its exchange with itself and the size correction then make its level too deep, so that isn't settled.", "As the Fermi level rises through the gap, the defect's charge seems to go from +2 to 0. (+2/0) isn't settled, and came out 0.64 eV above the valence-band top and 0.22 eV below the conduction-band bottom. It takes more than one electron at once (negative U), and there the charge +1 lies 0.10 eV higher. No negative state was found to be stable in the gap.", "Counting from the valence-band top, the study from r²SCAN's energies, in HSE06's gap of 0.7 eV, has (+2/+1) shallow, about 0.011 eV from the conduction-band bottom by a hydrogen-like model; (+1/0) shallow, under 0.01 eV from the conduction-band bottom by a hydrogen-like model.", "At a charge of 0, its 2 nearest Bi (at first 2.13 to 2.30 Å away) move about 0.1 Å inwards. At a charge of +2, its 2 nearest Bi (at first 2.13 to 2.30 Å away) move about 0.1 Å inwards.", "At a charge of 0, DD-RSH-CAM leaves a force of 0.9 eV/Å, net of any in the perfect cell, on an atom, so that state might gain up to some tenths of an eV by relaxing.", "The study in r²SCAN has these doubts, which the hybrid hasn't tested. A separate search, for the crystal's doping limits, found this defect lower, with a formation energy at the valence-band top of −1.82 eV at a charge of +4, though perhaps on another site. So a stable charge or a level may be missing or wrong here.", "The remaining notes are on the crystal's structure and ground state.", "In r²SCAN, a gap as narrow as this crystal's is often half the real one, or less."]}, "run_times": {"this_property": ["Our DFT code, r²SCAN DFPT permittivity and Born charges with their ground state (10 atoms, 5×5×5 k-mesh, 7×7×7 k-mesh for the density and further k-points of its own for the field's response): 74 s on 16 vCPUs (Intel Xeon).", "Our DFT code, RPA@r²SCAN dielectric matrix at one q-point with its ground state (10 atoms, 4 k-points, 691 empty bands, 150 eV screening cutoff): 10 s on 16 vCPUs (AMD EPYC).", "Our DFT code, DD-RSH-CAM single point (10 atoms, 105 k-points): 79 s on 16 vCPUs (AMD EPYC).", "Our DFT code, DD-RSH-CAM's screened stand-in single point with band energies (10 atoms, 105 k-points, bands at 7 k-points): 98 s on 16 vCPUs (AMD EPYC).", "Our DFT code, r²SCAN single point, 2 runs (10 atoms): 8 s (60 k-points) and 32 s (6×6×6 k-mesh) on 4 vCPUs (Intel Xeon).", "Our DFT code, HSE06 single point with band energies (10 atoms, 105 k-points, bands at 7 k-points): 82 s on 16 vCPUs (AMD EPYC).", "Our DFT code, r²SCAN single point with band energies (10 atoms, 5×5×5 k-mesh, bands at 4 k-points): 23 s on 4 vCPUs (Intel Xeon).", "Our DFT code, r²SCAN DFPT Γ-point phonons, permittivity and Born charges with their ground state (10 atoms, 5×5×5 k-mesh, 7×7×7 k-mesh for the density and further k-points of its own for the field's response): 50 s on 16 vCPUs (AMD EPYC).", "pydefect, finite-size charge corrections, 19 runs: 1 to 2 s each on 4 vCPUs (AMD EPYC), summing to 34 s.", "Its runs, timed or not, include those on the perfect crystal, and the semilocal search for the defect's structures."]}}